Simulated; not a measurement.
{"formula": "CrPd4PtP", "space_group": "P4/mmm", "property": "magnetocrystalline anisotropy and orbital moments", "method": {"name": "r²SCAN with spin–orbit coupling, in the projected form, by second variation, summed by tetrahedra", "program": "dft", "known_error": "On 20 ferromagnetic metals in our tests, given their measured structures and orders, it had the measured easy direction for 16 and the anisotropy constant within a factor of two for 10, but another order can reverse its sign. r²SCAN has no unique form for spins that can tilt. On 60 random magnets with small cells, in the DFT code but with smearing, older PAW data and coarser k-meshes, the spin–orbit part in its multicollinear form, which we trust less, differed from the projected form's by a median of 21%, and had the other sign for 6. In the projected form, second variation came within 10% of self-consistent runs for 56 of the 58 of those that had both."}, "notes": ["The anisotropy field is 2K/M, the magnetic hardness is √(K/μ₀M²), and the bound on the energy product is for a coercivity as large as that field.", "With so heavy an element, second variation can be a third off a self-consistent result.", "The anisotropy is for 0 K, and includes the dipolar energy. We haven't tested the orbital moments against measurements.", "The remaining notes are on the crystal's structure and ground state.", "r²SCAN puts the magnetic metals Cr, Fe and Co too low in energy beside many of their compounds, so one that has been made can seem unstable, most of all where that element is among its competing phases.", "r²SCAN can give a metal moments that are too large, or that the real one lacks, and can choose the wrong order."], "values": {"anisotropy_constant_MJ_per_m3": 1.35, "anisotropy_energy_meV_per_magnetic_atom": 0.88, "easy_axis": "c", "direction_is_clear_of_the_k_point_error": true, "anisotropy_field_T": 8.5, "magnetic_hardness_parameter": 3.25, "bound_on_the_energy_product_kJ_per_m3": 32, "spin_magnetisation_T": 0.4, "orbital_moments_μB": {"spins along c": {"Cr": 0.061, "Pt": -0.081, "P": 0.001}, "spins along a": {"Cr": 0.059, "Pt": -0.05, "P": 0.003}}}, "structure": {"cell": {"a": 3.889, "c": 6.898}, "sites": [["Cr", "1a", 0, 0, 0], ["Pd", "4i", 0, 0.5, 0.2947], ["Pt", "1c", 0.5, 0.5, 0], ["P", "1d", 0.5, 0.5, 0.5]], "relaxed_in": "r²SCAN", "starting_structure": "a calculated one from the Open Quantum Materials Database"}, "ground_state": {"method": "r²SCAN", "program": "dft", "energy_above_hull_meV_per_atom": 31, "magnetic_order": "ferromagnetic"}, "notes_on_the_results": {"notes": ["Spin–orbit coupling is added to the collinear state by second variation. In r²SCAN the spin moments within atomic spheres are Cr 3.43, P −0.03 μB.", "The easy axis is c. Spins at right angles to it, along a, cost 0.88 meV per magnetic atom more, so K = 1.35 MJ/m³, to within about 0.13 from the k-points and how they are summed.", "In meV per magnetic atom, the energy along a less that along c is made of +1.09 from spin–orbit coupling in second variation with smearing, −0.17 from removing the smearing and −0.04 from the dipolar fields between the atoms (without a sample's shape). Half the change in each element's spin–orbit energy is Cr +0.13, Pd −0.46, Pt +1.28, P −0.01. That splits what two elements cause together equally between them, and would add up to the first part if second order were exact.", "Orbital moments are means over a site's atoms, projected on orthogonalised (Löwdin) atomic orbitals, in second variation, and positive where parallel to the atom's spin.", "The dipolar part is summed over the spin density of the run without spin–orbit coupling. It leaves out each atom's field on itself, taking an atom to be all the points that lie nearest to it.", "In its projected form, r²SCAN sees the spin density only along the direction that is being tested, so a tilt of the spins away from that direction has no exchange field.", "The finest k-mesh has 11,664 points. The directions' energies are summed on it by tetrahedra, which have no smearing but converge more slowly with the k-mesh. The density, the spin and orbital moments and the elements' shares have a Gaussian smearing of 0.1 eV. The PAW data and the cutoff, of 627 eV, are the defaults of the DFT code."]}, "run_times": {"this_property": ["r²SCAN single point (7 atoms, 432 k-points, spin-polarised): 19 s on 4 vCPUs (Intel Xeon).", "NumPy and SciPy, dipolar sum over the spin density: 3 s on 4 vCPUs (Intel Xeon).", "r²SCAN single point with force-theorem magnetic anisotropy, continued from the converged state, 2 runs (7 atoms, 432 k-points, spin-polarised): 2.5 min (3,456-point k-mesh for the non-self-consistent bands) and 5.4 min (11,664-point k-mesh for the non-self-consistent bands) on 4 vCPUs (Intel Xeon).", "Together these used 33 vCPU-minutes."]}}